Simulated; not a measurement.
{"formula": "C4H8ClF2NO2", "space_group": "P2_1/c", "property": "relaxed structure and formation energy", "method": {"name": "r²SCAN+rVV10", "program": "dft", "known_error": "On molecular and organic crystals with hydrogen in our tests, none with a Hubbard U, it put 14 formation energies 0.1 eV per atom below their measured enthalpies, and made volumes 5% too small, on average. Its competing phases and elements may have used any of our builds. Put on one zero, their energies agreed within 0.13 meV per atom in nine of ten, but about one magnetic run in fifty ended in another state."}, "notes": ["The hull is built from a list of measured and predicted phases of these elements, in the same method. Most of those were relaxed by a learned potential and then loosely by DFT, which in a few left the potential's cell as it was.", "The formation energy leaves out zero-point energy, which matters with so much hydrogen, and in our tests those of compounds rich in N–H bonds lay 0.06 to 0.19 eV per atom below their measured enthalpies.", "The cohesive energy is relative to free atoms, and not to free molecules.", "An organic compound can lie far above the hull and still keep, since its bonds change only over high barriers.", "The groups are judged by their atoms' distances, and leave out bonds to metals.", "A label such as C1 counts that element's sites, in the structure's order.", "The formation energy is relative to graphite, H₂ molecules, O₂ molecules, N₂ molecules, Cl₂ molecules and F₂ molecules.", "Our list of phases has no other structure of this formula, so none was compared.", "In a crystal of molecules, the gap in r²SCAN+rVV10 was typically 35 to 45% narrower than by G₀W₀ in our tests."], "structure": {"cell": {"a": 4.658, "b": 15.775, "c": 8.844, "beta": 96.97}, "sites": [["C", "4e", 0.062, 0.1404, 0.0571], ["C", "4e", 0.172, 0.1942, 0.9358], ["C", "4e", 0.2895, 0.0941, 0.1612], ["C", "4e", 0.3232, 0.1458, 0.8218], ["H", "4e", -0.0133, 0.2275, 0.875], ["H", "4e", 0.0126, -0.0019, 0.2238], ["H", "4e", 0.0459, 0.0779, 0.3465], ["H", "4e", 0.314, 0.0095, 0.3428], ["H", "4e", 0.317, 0.243, 0.9886], ["H", "4e", 0.4111, 0.0523, 0.0949], ["H", "4e", 0.4353, 0.1398, 0.2224], ["H", "4e", 0.4365, 0.664, 0.8368], ["O", "4e", 0.3104, 0.0691, 0.803], ["O", "4e", 0.4743, 0.1968, 0.7442], ["N", "4e", 0.1579, 0.0423, 0.2739], ["Cl", "4e", 0.268, 0.6134, 0.0045], ["F", "4e", 0.0939, 0.6911, 0.3561], ["F", "4e", 0.1387, 0.5827, 0.5098]], "relaxed_in": "r²SCAN+rVV10", "before_relaxation": {"source": "a measured one from the Crystallography Open Database", "space_group": "P2_1/c", "cell": {"a": 4.774, "b": 16.184, "c": 8.883, "beta": 96.46}, "sites": [["C", "4e", 0.0596, 0.1397, 0.0619], ["C", "4e", 0.1694, 0.1916, 0.9404], ["C", "4e", 0.2797, 0.0946, 0.1659], ["C", "4e", 0.3165, 0.1435, 0.8264], ["H", "4e", 0.0111, 0.2219, 0.8863], ["H", "4e", 0.034, 0.0064, 0.236], ["H", "4e", 0.046, 0.0753, 0.342], ["H", "4e", 0.276, 0.0167, 0.34], ["H", "4e", 0.3015, 0.2325, 0.9891], ["H", "4e", 0.3892, 0.0586, 0.1058], ["H", "4e", 0.4092, 0.1348, 0.2187], ["H", "4e", 0.463, 0.6678, 0.821], ["O", "4e", 0.3078, 0.0691, 0.8109], ["O", "4e", 0.4588, 0.1934, 0.7458], ["N", "4e", 0.1492, 0.0442, 0.2788], ["Cl", "4e", 0.2768, 0.6112, 0.0019], ["F", "4e", 0.0926, 0.6896, 0.3524], ["F", "4e", 0.136, 0.5836, 0.5029]]}}, "values": {"formation_energy_eV_per_atom": -0.771, "energy_above_hull_meV_per_atom": 147, "cohesive_energy_eV_per_atom": 4.28, "band_gap_eV": 5.16, "gap_is_direct": false, "least_direct_gap_eV": 5.22, "density_g_per_cm3": 1.81, "volume_Å3_per_atom": 8.96, "magnetic_order": "none", "covalent_groups_of_non_metals_per_formula_unit": {"C4H8F2NO2": 1}, "dimensions_of_bonding": 0, "is_polar": false, "nearest_neighbours_Å": {"H–O": 1.01, "H–N": 1.03, "C–H": 1.09, "C–O": 1.22, "C–F": 1.38, "H–Cl": 1.93}, "neighbours": {"C1": "2 F at 1.38 and 1.39 Å and 2 C at 1.51 Å", "C2": "2 H at 1.09 Å (106° apart) and 2 C at 1.51 Å (C–C–C 115°)", "C3": "2 H at 1.09 Å (110° apart), 1 N at 1.48 Å and 1 C at 1.51 Å (N–C–C 111°)", "C4": "2 O at 1.22 and 1.32 Å (124° apart) and 1 C at 1.51 Å", "H1, H5, H6 and H7": "1 C at 1.09 Å", "H2": "1 N at 1.03 Å, facing 1 O at 1.83 Å (N–H···O 159°)", "H3": "1 N at 1.04 Å, facing 1 Cl at 2.16 Å (N–H···Cl 161°)", "H4": "1 N at 1.03 Å, facing 1 Cl at 2.43 Å (N–H···Cl 130°)", "H8": "1 O at 1.01 Å, facing 1 Cl at 1.93 Å (O–H···Cl 173°)", "O1": "1 C at 1.22 Å", "O2": "1 H at 1.01 Å and 1 C at 1.32 Å", "N": "3 H (2 at 1.03 and 1 at 1.04 Å) and 1 C at 1.48 Å", "Cl": "1 H at 1.93 Å", "F1 and F2": "1 C at 1.38 to 1.39 Å"}, "lowest_mixture_of_other_formulas": [{"formula": "(H3O)(HF)F", "space_group": "P2_1/c", "share_of_atoms": 0.389, "formation_energy_eV_per_atom": -1.46, "structure_is_from": "the Materials Project"}, {"formula": "NH4Cl", "space_group": "P-43m", "share_of_atoms": 0.333, "formation_energy_eV_per_atom": -0.706, "structure_is_from": "the Materials Project"}, {"formula": "C", "share_of_atoms": 0.194}, {"formula": "CO2", "space_group": "Pa-3", "share_of_atoms": 0.083, "formation_energy_eV_per_atom": -1.384, "structure_is_from": "the Materials Project"}], "energy_above_that_mixture_meV_per_atom": 147}, "measured": ["Measured at 223 K: a = 4.774 Å, b = 16.184 Å, c = 8.883 Å and β = 96.46° (Kondratov et al., The Journal of Organic Chemistry, 2015; COD 4031748). The relaxed volume is 5.4% smaller. In the measured cell, the relaxed fractional coordinates put every atom but H within 0.10 Å of its measured place, and every H within 0.22 Å. A measured place of H is often rough, above all where it was found with X-rays, which hardly see H and put it too near the atom that it is bonded to.", "Measured: volume 9.47 Å³/atom (223 K, diffraction)."], "notes_on_the_results": {"notes": ["DFT reaches this structure both by itself and after a learned potential has taken the relaxation's first steps. No distortion of lower symmetry was looked for, except any that an order of spins or orbitals brings, so the crystal may be unstable against one.", "Its volume ends 5% smaller than in the measured structure from which it began. The calculation leaves out thermal and zero-point expansion.", "The strongest bonds, judged by their lengths, form separate C₄H₈O₂NF₂ groups and single Cl atoms, and the shortest contact between those is H–O at 1.83 Å. That joins two of one kind of part, and not parts of different kinds. Between atoms other than H it is O–N at 2.82 Å.", "The relaxed crystal is itself among the listed phases, and the Materials Project or the COD lists a sample in its space group.", "No moments survive from a start with parallel spins.", "The band gap is indirect, from the zone-boundary point k = (0, 0, 0.5) to the zone-boundary point k = (0.5, 0, 0). The least direct gap lies at the zone-boundary point k = (0.5, 0, 0). Here k is in the reciprocal axes of the conventional cell."]}, "run_times": {"relaxation_and_ground_state": ["The learned potential PET-MAD, first guess at the structure, which DFT may not use (72 atoms): 36 s on 4 vCPUs (AMD EPYC).", "r²SCAN+rVV10 single point, 2 runs (72 atoms, 16 k-points, spin-polarised): 10 to 37 s each on 16 vCPUs.", "r²SCAN+rVV10 relaxation, 4 runs (72 atoms): from 12 s (64 k-points, 2 steps) to 73 s (16 k-points, 12 steps) on 16 vCPUs, summing to 2.5 min.", "r²SCAN+rVV10 single point with band energies, 2 runs (72 atoms, 16 k-points): 13 s (bands at 54 k-points) and 18 s (bands at 21 k-points) on 16 vCPUs.", "Together these used 63 vCPU-minutes."]}}